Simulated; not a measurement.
{"material": "ErS on SiGe(001)", "family": "metallic compounds on silicon and germanium", "design": {"semiconductor": "SiGe", "face": "(001)", "contact": "ErS"}, "name": "ErS on SiGe(001)", "semiconductor": "SiGe", "semiconductor_face": "(001)", "contact": "ErS", "contact_structure": "relaxed from COD 1527342", "contact_space_group": "Fm-3m", "spin": "none, so any magnetic order is left out", "terminating_element": null, "segregated_element": null, "method": "Periodic cells of alternating semiconductor and contact, each with two interfaces and its own orientation of the contact, which takes the strain. The learned potential PET-MAD chose each cell's endings and arrangement. Our DFT code then relaxed all but the semiconductor's middle in r²SCAN (PAW, 480 eV). A barrier joins r²SCAN's Fermi level to the bulk's HSE06 band edges through the electrostatic potential in that middle, with spin–orbit coupling in the valence edge. It and the interface energy are means of the cell's two interfaces. The interface energy is against the bulk semiconductor and the strained contact, whose strain energy is the learned potential's, at the chemical potentials given, which are in the middle of any range that is left free, and against the pure element for any added atoms. That with no reservoir has each cell at the potentials that favour it least, of those that the two crystals allow. A relaxation has settled once its forces are under 0.12 eV/Å and the next step promises under 0.03 eV, or once they are under 0.35 eV/Å and two steps have gained under 0.03 eV.", "check_against_measurements": {"summary": "This method failed its comparison with measurements on such contacts. Against published barriers of 12 compound contacts on Si and Ge, half of them sputtered nitrides and most with one reading, it was 0.30 eV off (root mean square). The difference between two contacts was 0.36 eV off, which is worse than the 0.26 eV of predicting none, and had the right sign in only 7 of 18 pairs that differ by 0.2 eV or more. Three of the nitrides, including the worst miss, had an amorphous layer at the interface, which the calculation lacks, but it fails without them too. SiGe and interface energies are unchecked. So these values are this method's, and aren't known to be a real contact's.", "properties": {}}, "known_limit": "Where our DFT code holds a lanthanide's 4f shell in the core, it uses pslibrary's PAW files with an added f projector. That projector was set by agreement with VASP, so a repeat in VASP isn't wholly independent.", "notes": ["the 4f electrons of Er are held in the core, as for a trivalent atom", "every interface is clean and at 0 K; the search lets the outer 3 to 4 Å of each crystal mix, which for a reactive metal can take up most or all of the contact, as that may be only 11 Å thick", "the search is short and can miss the lowest arrangement, and the barriers have no image lowering or band bending", "the k-mesh is shifted to leave out the zone's centre, so states at a band's very edge aren't sampled; a negative barrier means that the Fermi level lies in the band, and its size is rough", "VASP supplied the band edges' small steps from the k-mesh to the true extrema, and the spin–orbit shift", "the learned potential was given Y in place of Er", "SiGe is an ordered crystal, which stands for the alloy with equal parts"], "caution": "Some of these results are doubtful; see the notes after them.", "electron_barrier_eV": 0.9, "hole_barrier_eV": 0.13, "hse06_band_gap_eV": 1.03, "interface_energy_J_per_m2": 0.68, "interface_energy_with_no_reservoir_J_per_m2": 0.68, "values_are": "means over the cells", "cells_without_a_result": 0, "barrier_standard_error_eV": 0.17, "barrier_standard_error_is": "from these cells' scatter", "chemical_potentials_against_the_elements_eV": {"Si": 0.01, "Ge": 0.01, "Er": -2.24, "S": -2.24}, "cells": [{"contact_face": "(100)", "contact_strains_percent": [1.9, 1.9], "area_angstrom2": 61.5, "formula": "Er20Ge40S20Si36", "electron_barrier_eV": 1.07, "hole_barrier_eV": -0.04, "interface_energy_J_per_m2": 0.64, "rough_electron_barriers_at_the_semiconductors_upper_and_lower_faces_from_the_field_in_its_middle_eV": [1.14, 1.0], "k_mesh": [4, 4, 1], "largest_force_eV_per_angstrom": 0.096, "relaxation_settled": true, "thickest_mixed_layer_angstrom": 0.0, "contact_atoms": 40, "contact_atoms_over_3.6_angstrom_from_the_semiconductors": 32, "structure_from_the_learned_potential": {"lattice_angstrom": [[7.841, 0.0, 0.0], [0.0, 7.841, 0.0], [-1.912, 1.927, 41.971]], "species": ["Er", "Er", "S", "S", "S", "S", "Er", "Er", "S", "S", "S", "S", "Er", "Er", "Er", "Er", "Ge", "Ge", "Ge", "Ge", "Si", "Si", "Si", "Si", "Ge", "Ge", "Ge", "Ge", "Si", "Si", "Si", "Si", "Ge", "Ge", "Ge", "Ge", "Si", "Si", "Si", "Si", "Ge", "Ge", "Ge", "Ge", "Si", "Si", "Si", "Si", "Ge", "Ge", "Ge", "Ge", "Si", "Si", "Si", "Si", "Ge", "Ge", "Ge", "Ge", "Si", "Si", "Si", "Si", "Ge", "Ge", "Ge", "Ge", "Si", "Si", "Si", "Si", "Ge", "Ge", "Ge", "Ge", "Si", "Si", "Si", "Si", "Ge", "Ge", "Ge", "Ge", "Si", "Si", "Si", "Si", "Ge", "Ge", "Ge", "Ge", "Er", "Er", "Er", "Er", "S", "S", "S", "S", "Er", "Er", "Er", "Er", "S", "S", "S", "S", "Er", "Er", "Er", "Er", "S", "S", "S", "S"], "cartesian_positions_angstrom": [[3.912, 1.992, -18.994], [-0.009, 1.992, -18.995], [5.871, 7.871, -18.864], [1.95, 3.956, -18.864], [5.871, 3.956, -18.863], [1.951, 7.871, -18.863], [-0.009, 5.912, -18.94], [3.912, 5.912, -18.94], [3.91, 1.991, -16.246], [-0.01, 1.991, -16.246], [-0.011, 5.912, -16.112], [3.91, 5.912, -16.112], [1.95, 3.934, -16.02], [5.87, 0.048, -16.018], [1.95, 0.048, -16.018], [5.871, 3.934, -16.02], [5.881, 0.664, -13.166], [1.961, 3.281, -13.17], [1.961, 0.664, -13.166], [5.88, 3.281, -13.17], [7.841, 3.772, -11.84], [7.841, 0.166, -11.839], [3.92, 3.772, -11.839], [3.92, 0.166, -11.838], [7.841, 5.889, -10.596], [3.922, 5.889, -10.592], [7.842, 1.969, -10.27], [3.922, 1.969, -10.268], [1.959, 5.886, -9.144], [5.883, 5.886, -9.142], [1.96, 1.965, -8.93], [5.882, 1.965, -8.93], [1.962, 7.797, -7.639], [5.881, 7.797, -7.638], [1.963, 3.973, -7.639], [5.881, 3.972, -7.638], [3.921, 3.943, -6.245], [3.92, -0.02, -6.245], [0.001, 3.943, -6.247], [0.0, -0.02, -6.247], [3.921, 5.881, -4.852], [3.921, 1.96, -4.852], [0.0, 5.881, -4.852], [0.0, 1.96, -4.852], [5.881, 1.96, -3.465], [5.881, 5.881, -3.465], [1.96, 1.96, -3.465], [1.96, 5.881, -3.465], [5.881, 3.921, -2.079], [5.881, 0.0, -2.079], [1.96, 3.921, -2.079], [1.96, 0.0, -2.079], [0.0, 0.0, -0.693], [0.0, 3.921, -0.693], [3.921, 0.0, -0.693], [3.921, 3.921, -0.693], [0.0, 1.96, 0.693], [0.0, 5.881, 0.693], [3.921, 1.96, 0.693], [3.921, 5.881, 0.693], [1.96, 5.881, 2.079], [1.96, 1.96, 2.079], [5.881, 5.881, 2.079], [5.881, 1.96, 2.079], [1.96, 0.0, 3.465], [1.96, 3.921, 3.465], [5.881, 0.0, 3.465], [5.881, 3.921, 3.465], [3.921, 3.921, 4.852], [3.921, 0.0, 4.852], [7.841, 3.921, 4.852], [7.841, 0.0, 4.852], [3.953, 5.88, 6.246], [3.888, 1.959, 6.246], [7.809, 5.879, 6.245], [7.874, 1.959, 6.246], [1.959, 5.877, 7.564], [5.88, 1.957, 7.564], [5.881, 5.877, 7.717], [1.959, 1.956, 7.718], [5.88, 3.819, 9.038], [1.959, 7.74, 9.038], [1.96, 4.012, 9.038], [5.88, 0.092, 9.037], [-0.003, 7.832, 10.459], [-0.002, 3.913, 10.46], [3.918, 3.911, 10.461], [3.919, 7.834, 10.459], [0.619, 1.95, 11.768], [4.539, 5.872, 11.768], [7.216, 5.871, 11.774], [3.296, 1.949, 11.774], [0.014, 5.88, 14.631], [3.934, 1.96, 14.631], [0.058, 1.96, 14.632], [3.978, 5.88, 14.632], [5.915, 0.03, 14.794], [1.995, 3.951, 14.778], [1.995, 7.809, 14.795], [5.916, 3.888, 14.779], [1.998, 7.832, 17.584], [5.918, 3.911, 17.563], [5.918, 0.008, 17.585], [1.998, 3.928, 17.564], [0.027, 5.883, 17.469], [3.948, 1.959, 17.469], [3.965, 5.883, 17.471], [0.045, 1.959, 17.471], [0.039, 5.877, 20.286], [0.04, 1.96, 20.286], [3.961, 5.877, 20.287], [3.96, 1.96, 20.286], [5.919, 7.84, 20.31], [5.919, 3.919, 20.271], [1.998, 7.84, 20.31], [1.999, 3.92, 20.272]]}, "structure_relaxed_in_r2scan": {"lattice_angstrom": [[7.841, 0.0, 0.0], [0.0, 7.841, 0.0], [-1.919, 1.927, 41.768]], "species": ["Er", "Er", "S", "S", "S", "S", "Er", "Er", "S", "S", "S", "S", "Er", "Er", "Er", "Er", "Ge", "Ge", "Ge", "Ge", "Si", "Si", "Si", "Si", "Ge", "Ge", "Ge", "Ge", "Si", "Si", "Si", "Si", "Ge", "Ge", "Ge", "Ge", "Si", "Si", "Si", "Si", "Ge", "Ge", "Ge", "Ge", "Si", "Si", "Si", "Si", "Ge", "Ge", "Ge", "Ge", "Si", "Si", "Si", "Si", "Ge", "Ge", "Ge", "Ge", "Si", "Si", "Si", "Si", "Ge", "Ge", "Ge", "Ge", "Si", "Si", "Si", "Si", "Ge", "Ge", "Ge", "Ge", "Si", "Si", "Si", "Si", "Ge", "Ge", "Ge", "Ge", "Si", "Si", "Si", "Si", "Ge", "Ge", "Ge", "Ge", "Er", "Er", "Er", "Er", "S", "S", "S", "S", "Er", "Er", "Er", "Er", "S", "S", "S", "S", "Er", "Er", "Er", "Er", "S", "S", "S", "S"], "cartesian_positions_angstrom": [[3.915, 1.983, -18.932], [-0.006, 1.997, -18.931], [5.882, 7.872, -18.789], [1.961, 3.949, -18.788], [5.87, 3.949, -18.787], [1.949, 7.871, -18.788], [-0.006, 5.902, -18.904], [3.915, 5.919, -18.904], [3.915, 1.993, -16.242], [-0.005, 1.988, -16.242], [-0.006, 5.915, -16.137], [3.915, 5.906, -16.137], [1.951, 3.932, -15.964], [5.871, 0.05, -15.965], [1.959, 0.05, -15.964], [5.879, 3.932, -15.963], [5.884, 0.653, -13.18], [1.964, 3.279, -13.185], [1.96, 0.653, -13.179], [5.881, 3.28, -13.184], [7.843, 3.78, -11.856], [7.843, 0.149, -11.852], [3.922, 3.781, -11.854], [3.923, 0.15, -11.854], [7.842, 5.884, -10.604], [3.922, 5.885, -10.605], [7.843, 1.966, -10.292], [3.922, 1.965, -10.292], [1.962, 5.884, -9.151], [5.882, 5.884, -9.151], [1.962, 1.963, -8.949], [5.882, 1.963, -8.949], [1.961, 7.796, -7.651], [5.882, 7.796, -7.651], [1.961, 3.971, -7.651], [5.881, 3.971, -7.651], [3.921, 3.94, -6.254], [3.921, -0.018, -6.254], [0.001, 3.94, -6.254], [0.001, -0.018, -6.254], [3.921, 5.881, -4.852], [3.921, 1.96, -4.852], [0.0, 5.881, -4.852], [0.0, 1.96, -4.852], [5.881, 1.96, -3.465], [5.881, 5.881, -3.465], [1.96, 1.96, -3.465], [1.96, 5.881, -3.465], [5.881, 3.921, -2.079], [5.881, 0.0, -2.079], [1.96, 3.921, -2.079], [1.96, 0.0, -2.079], [0.0, 0.0, -0.693], [0.0, 3.921, -0.693], [3.921, 0.0, -0.693], [3.921, 3.921, -0.693], [0.0, 1.96, 0.693], [0.0, 5.881, 0.693], [3.921, 1.96, 0.693], [3.921, 5.881, 0.693], [1.96, 5.881, 2.079], [1.96, 1.96, 2.079], [5.881, 5.881, 2.079], [5.881, 1.96, 2.079], [1.96, 0.0, 3.465], [1.96, 3.921, 3.465], [5.881, 0.0, 3.465], [5.881, 3.921, 3.465], [3.921, 3.921, 4.852], [3.921, 0.0, 4.852], [7.841, 3.921, 4.852], [7.841, 0.0, 4.852], [3.957, 5.88, 6.254], [3.884, 1.96, 6.254], [7.805, 5.88, 6.254], [7.877, 1.96, 6.254], [1.96, 5.878, 7.576], [5.881, 1.958, 7.576], [5.88, 5.878, 7.734], [1.96, 1.958, 7.734], [5.881, 3.822, 9.059], [1.96, 7.742, 9.058], [1.96, 4.014, 9.059], [5.881, 0.093, 9.058], [-0.0, 7.836, 10.476], [-0.0, 3.916, 10.477], [3.92, 3.915, 10.477], [3.92, 7.837, 10.475], [0.624, 1.955, 11.79], [4.544, 5.877, 11.789], [7.216, 5.876, 11.793], [3.295, 1.954, 11.793], [0.025, 5.876, 14.581], [3.946, 1.958, 14.581], [0.048, 1.957, 14.586], [3.969, 5.875, 14.585], [5.916, 0.025, 14.82], [1.996, 3.948, 14.81], [1.996, 7.807, 14.821], [5.916, 3.885, 14.81], [1.996, 7.834, 17.548], [5.916, 3.914, 17.537], [5.916, 0.0, 17.548], [1.996, 3.921, 17.537], [0.028, 5.877, 17.415], [3.949, 1.957, 17.415], [3.962, 5.877, 17.418], [0.042, 1.958, 17.418], [0.015, 5.87, 20.206], [0.057, 1.963, 20.206], [3.977, 5.871, 20.207], [3.936, 1.963, 20.206], [5.917, 7.855, 20.209], [5.917, 3.9, 20.187], [1.996, 7.82, 20.209], [1.996, 3.934, 20.187]]}}, {"contact_face": "(100)", "contact_strains_percent": [1.9, 1.9], "area_angstrom2": 76.9, "formula": "Er25Ge45S25Si40", "electron_barrier_eV": 0.74, "hole_barrier_eV": 0.3, "interface_energy_J_per_m2": 0.71, "k_mesh": [4, 4, 1], "largest_force_eV_per_angstrom": 0.09, "relaxation_settled": true, "thickest_mixed_layer_angstrom": 0.0, "contact_atoms": 50, "contact_atoms_over_3.6_angstrom_from_the_semiconductors": 32, "structure_from_the_learned_potential": {"lattice_angstrom": [[3.921, 7.841, 0.0], [-7.841, 3.921, 0.0], [0.528, -2.787, 39.045]], "species": ["S", "Er", "S", "Er", "Er", "S", "Er", "Er", "S", "S", "S", "S", "S", "S", "S", "Er", "Er", "Er", "Er", "Er", "Ge", "Ge", "Ge", "Ge", "Ge", "Si", "Si", "Si", "Si", "Si", "Ge", "Ge", "Ge", "Ge", "Ge", "Si", "Si", "Si", "Si", "Si", "Ge", "Ge", "Ge", "Ge", "Ge", "Si", "Si", "Si", "Si", "Si", "Ge", "Ge", "Ge", "Ge", "Ge", "Si", "Si", "Si", "Si", "Si", "Ge", "Ge", "Ge", "Ge", "Ge", "Si", "Si", "Si", "Si", "Si", "Ge", "Ge", "Ge", "Ge", "Ge", "Si", "Si", "Si", "Si", "Si", "Ge", "Ge", "Ge", "Ge", "Ge", "Si", "Si", "Si", "Si", "Si", "Ge", "Ge", "Ge", "Ge", "Ge", "Si", "Si", "Si", "Si", "Si", "Ge", "Ge", "Ge", "Ge", "Ge", "Er", "Er", "Er", "Er", "S", "Er", "S", "S", "S", "S", "S", "S", "Er", "Er", "S", "Er", "S", "Er", "S", "Er", "Er", "Er", "Er", "Er", "Er", "S", "S", "S", "S", "S"], "cartesian_positions_angstrom": [[-1.682, 3.103, -16.018], [-1.282, 5.827, -16.145], [-0.885, 8.569, -15.962], [-4.423, 3.469, -16.132], [-3.619, 8.973, -16.106], [-4.037, 6.224, -16.055], [1.05, 2.729, -16.097], [1.845, 8.222, -16.061], [-7.182, 3.894, -15.923], [1.473, 5.471, -15.924], [-1.315, 5.798, -13.431], [-4.478, 3.434, -13.442], [1.858, 8.304, -13.288], [-3.514, 8.878, -13.348], [1.093, 2.814, -13.325], [-4.021, 6.16, -13.269], [1.543, 5.54, -12.771], [-7.217, 3.951, -12.907], [-0.763, 8.523, -12.609], [-1.636, 3.257, -12.065], [-0.055, 5.923, -10.528], [-3.878, 5.204, -10.457], [-4.012, 10.542, -10.378], [-0.035, 1.431, -10.292], [-3.889, 2.479, -10.305], [-1.961, 5.814, -9.115], [1.891, 5.961, -9.078], [-5.833, 5.747, -9.079], [-2.018, 9.919, -9.066], [-1.971, 1.963, -8.912], [-5.826, 7.826, -7.762], [-2.01, 7.844, -7.752], [-1.867, 3.952, -7.579], [1.869, 7.824, -7.566], [-5.88, 3.925, -7.536], [-0.097, 7.845, -6.246], [-3.875, 3.919, -6.228], [-3.921, 7.845, -6.286], [-0.04, 0.001, -6.226], [0.095, 3.922, -6.255], [-3.921, 1.96, -4.852], [-3.921, 5.881, -4.852], [-3.921, 9.802, -4.852], [0.0, 1.96, -4.852], [0.0, 5.881, -4.852], [1.96, 5.881, -3.465], [-1.96, 1.96, -3.465], [-1.96, 5.881, -3.465], [-1.96, 9.802, -3.465], [-5.881, 5.881, -3.465], [1.96, 7.841, -2.079], [-1.96, 3.921, -2.079], [-1.96, 7.841, -2.079], [-5.881, 3.921, -2.079], [1.96, 3.921, -2.079], [-3.921, 7.841, -0.693], [0.0, 0.0, -0.693], [0.0, 3.921, -0.693], [0.0, 7.841, -0.693], [-3.921, 3.921, -0.693], [-3.921, 9.802, 0.693], [0.0, 1.96, 0.693], [0.0, 5.881, 0.693], [-3.921, 1.96, 0.693], [-3.921, 5.881, 0.693], [-1.96, 5.881, 2.079], [-1.96, 9.802, 2.079], [-5.881, 5.881, 2.079], [1.96, 5.881, 2.079], [-1.96, 1.96, 2.079], [-1.96, 7.841, 3.465], [-5.881, 3.921, 3.465], [1.96, 3.921, 3.465], [1.96, 7.841, 3.465], [-1.96, 3.921, 3.465], [0.0, 3.921, 4.852], [0.0, 7.841, 4.852], [-3.921, 3.921, 4.852], [-3.921, 7.841, 4.852], [0.0, 0.0, 4.852], [-0.017, 5.885, 6.253], [-3.92, 1.959, 6.248], [-3.903, 5.874, 6.25], [-3.914, 9.794, 6.234], [-0.009, 1.966, 6.238], [-5.881, 5.84, 7.606], [1.963, 5.922, 7.609], [-1.964, 9.697, 7.639], [-1.961, 2.054, 7.648], [-1.963, 5.878, 7.696], [-5.878, 7.837, 8.922], [-5.868, 3.826, 8.95], [1.934, 7.927, 8.965], [-1.962, 7.789, 9.157], [-1.942, 3.968, 9.16], [-3.923, 11.739, 10.302], [-4.04, 7.774, 10.466], [-4.005, 3.844, 10.46], [0.141, 3.962, 10.466], [0.077, 7.834, 10.509], [0.539, 1.917, 11.677], [-4.438, 9.824, 11.705], [-4.659, 5.774, 11.778], [0.678, 5.912, 11.849], [-0.037, 9.742, 11.913], [2.598, 8.188, 13.435], [-2.655, 9.06, 14.025], [-3.598, 3.547, 14.122], [-5.928, 6.524, 14.301], [-6.352, 3.84, 14.698], [-0.289, 5.796, 14.659], [-0.874, 3.072, 14.696], [-3.012, 6.317, 14.75], [0.068, 8.501, 14.81], [2.435, 5.338, 14.858], [-5.869, 6.563, 17.334], [-3.529, 3.457, 17.298], [-6.274, 3.827, 17.481], [-0.785, 3.028, 17.465], [-2.706, 8.939, 17.39], [-3.108, 6.202, 17.507], [-0.358, 5.785, 17.437], [0.039, 8.538, 17.516], [2.767, 8.137, 17.412], [2.397, 5.398, 17.555], [-3.494, 3.451, 20.173], [-5.849, 6.574, 20.219], [-0.366, 5.798, 20.238], [-2.719, 8.932, 20.244], [2.777, 8.148, 20.218], [-3.111, 6.193, 20.224], [2.38, 5.4, 20.27], [0.025, 8.546, 20.215], [-6.243, 3.835, 20.216], [-0.751, 3.051, 20.186]]}, "structure_relaxed_in_r2scan": {"lattice_angstrom": [[3.921, 7.841, 0.0], [-7.841, 3.921, 0.0], [0.614, -2.817, 38.843]], "species": ["S", "Er", "S", "Er", "Er", "S", "Er", "Er", "S", "S", "S", "S", "S", "S", "S", "Er", "Er", "Er", "Er", "Er", "Ge", "Ge", "Ge", "Ge", "Ge", "Si", "Si", "Si", "Si", "Si", "Ge", "Ge", "Ge", "Ge", "Ge", "Si", "Si", "Si", "Si", "Si", "Ge", "Ge", "Ge", "Ge", "Ge", "Si", "Si", "Si", "Si", "Si", "Ge", "Ge", "Ge", "Ge", "Ge", "Si", "Si", "Si", "Si", "Si", "Ge", "Ge", "Ge", "Ge", "Ge", "Si", "Si", "Si", "Si", "Si", "Ge", "Ge", "Ge", "Ge", "Ge", "Si", "Si", "Si", "Si", "Si", "Ge", "Ge", "Ge", "Ge", "Ge", "Si", "Si", "Si", "Si", "Si", "Ge", "Ge", "Ge", "Ge", "Ge", "Si", "Si", "Si", "Si", "Si", "Ge", "Ge", "Ge", "Ge", "Ge", "Er", "Er", "Er", "Er", "S", "Er", "S", "S", "S", "S", "S", "S", "Er", "Er", "S", "Er", "S", "Er", "S", "Er", "Er", "Er", "Er", "Er", "Er", "S", "S", "S", "S", "S"], "cartesian_positions_angstrom": [[-1.774, 3.082, -15.967], [-1.378, 5.795, -16.036], [-0.984, 8.546, -15.918], [-4.516, 3.444, -16.008], [-3.702, 8.955, -15.994], [-4.125, 6.205, -15.979], [0.959, 2.717, -15.998], [1.761, 8.206, -16.002], [-7.268, 3.871, -15.896], [1.392, 5.448, -15.884], [-1.378, 5.82, -13.387], [-4.708, 3.467, -13.386], [1.748, 8.212, -13.334], [-3.634, 8.85, -13.318], [1.041, 2.811, -13.292], [-4.088, 6.138, -13.21], [1.427, 5.536, -12.874], [-7.365, 3.981, -12.901], [-0.807, 8.586, -12.625], [-1.45, 3.549, -11.606], [0.02, 6.011, -10.504], [-3.872, 5.198, -10.455], [-3.974, 10.55, -10.38], [-0.017, 1.389, -10.259], [-3.869, 2.418, -10.331], [-1.936, 5.815, -9.093], [1.934, 5.965, -9.056], [-5.82, 5.747, -9.049], [-1.985, 9.935, -9.052], [-1.966, 1.936, -8.892], [-5.813, 7.831, -7.75], [-1.993, 7.858, -7.746], [-1.854, 3.936, -7.578], [1.894, 7.813, -7.536], [-5.86, 3.925, -7.519], [-0.079, 7.842, -6.236], [-3.859, 3.919, -6.22], [-3.91, 7.84, -6.282], [-0.018, 0.002, -6.211], [0.1, 3.918, -6.248], [-3.921, 1.96, -4.852], [-3.921, 5.881, -4.852], [-3.921, 9.802, -4.852], [0.0, 1.96, -4.852], [0.0, 5.881, -4.852], [1.96, 5.881, -3.465], [-1.96, 1.96, -3.465], [-1.96, 5.881, -3.465], [-1.96, 9.802, -3.465], [-5.881, 5.881, -3.465], [1.96, 7.841, -2.079], [-1.96, 3.921, -2.079], [-1.96, 7.841, -2.079], [-5.881, 3.921, -2.079], [1.96, 3.921, -2.079], [-3.921, 7.841, -0.693], [0.0, 0.0, -0.693], [0.0, 3.921, -0.693], [0.0, 7.841, -0.693], [-3.921, 3.921, -0.693], [-3.921, 9.802, 0.693], [0.0, 1.96, 0.693], [0.0, 5.881, 0.693], [-3.921, 1.96, 0.693], [-3.921, 5.881, 0.693], [-1.96, 5.881, 2.079], [-1.96, 9.802, 2.079], [-5.881, 5.881, 2.079], [1.96, 5.881, 2.079], [-1.96, 1.96, 2.079], [-1.96, 7.841, 3.465], [-5.881, 3.921, 3.465], [1.96, 3.921, 3.465], [1.96, 7.841, 3.465], [-1.96, 3.921, 3.465], [0.0, 3.921, 4.852], [0.0, 7.841, 4.852], [-3.921, 3.921, 4.852], [-3.921, 7.841, 4.852], [0.0, 0.0, 4.852], [-0.018, 5.892, 6.251], [-3.915, 1.962, 6.244], [-3.901, 5.879, 6.247], [-3.917, 9.797, 6.232], [-0.014, 1.97, 6.23], [-5.887, 5.872, 7.587], [1.961, 5.947, 7.604], [-1.962, 9.729, 7.625], [-1.958, 2.064, 7.645], [-1.96, 5.898, 7.691], [-5.888, 7.866, 8.908], [-5.861, 3.867, 8.919], [1.945, 7.949, 8.974], [-1.983, 7.821, 9.146], [-1.952, 3.991, 9.15], [-3.896, 11.762, 10.291], [-4.062, 7.826, 10.452], [-4.016, 3.906, 10.444], [0.134, 3.99, 10.444], [0.062, 7.879, 10.492], [0.565, 1.952, 11.659], [-4.381, 9.863, 11.737], [-4.676, 5.831, 11.778], [0.676, 5.939, 11.856], [-0.158, 9.843, 11.899], [2.29, 8.379, 12.972], [-2.721, 9.028, 14.047], [-3.587, 3.425, 14.264], [-5.95, 6.382, 14.299], [-6.254, 3.739, 14.756], [-0.266, 5.743, 14.616], [-0.865, 3.033, 14.686], [-2.987, 6.204, 14.729], [0.044, 8.455, 14.784], [2.4, 5.116, 14.803], [-5.846, 6.486, 17.324], [-3.499, 3.387, 17.29], [-6.261, 3.754, 17.428], [-0.769, 2.951, 17.387], [-2.679, 8.852, 17.337], [-3.082, 6.134, 17.406], [-0.34, 5.706, 17.376], [0.07, 8.455, 17.435], [2.785, 8.062, 17.377], [2.421, 5.32, 17.431], [-3.503, 3.366, 20.112], [-5.862, 6.511, 20.135], [-0.324, 5.746, 20.126], [-2.731, 8.91, 20.138], [2.785, 8.084, 20.127], [-3.098, 6.138, 20.128], [2.39, 5.335, 20.141], [0.023, 8.484, 20.133], [-6.237, 3.786, 20.131], [-0.754, 2.997, 20.1]]}}], "notes_on_the_results": {"notes": ["at hole barriers under 0.13 eV the Fermi level is inside r²SCAN's own valence band, whose holes may hold the barrier up"]}, "run_times": ["structure search with the learned potential PET-MAD, 3 runs (110 to 135 atoms): 380 to 561 s each on 16 vCPUs (AMD EPYC).", "r²SCAN relaxation in our DFT code, 2 runs (116 to 135 atoms): 80 to 232 s each on 16 vCPUs (AMD EPYC).", "r²SCAN single point in our DFT code (116 atoms): 417 s on 16 vCPUs (AMD EPYC).", "r²SCAN single point in our DFT code (135 atoms): 172 s on 16 vCPUs (AMD EPYC)."]}